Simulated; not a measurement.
{"formula": "Sc3Au4Zn2Ga2", "space_group": "P-3m1", "property": "electric field gradients and quadrupole couplings", "method": {"name": "r²SCAN", "program": "dft", "known_error": "These runs use's own PAW data, which differ from the ground state's."}, "notes": ["The gradients are for atoms at rest. Vzz is the tensor's principal value of largest size. A coupling is the size of eQVzz/h, for the isotope's tabulated quadrupole moment Q (Stone, IAEA, INDC(NDS)-0833, 2021). A site's number counts its element's sites in the structure's order.", "Spin–orbit coupling is left out, which can move the gradients at and beside Au. In our tests it moved some heavy elements' by next to nothing, and Bi's in Bi₂Se₃ by over half."], "caution": "Some of these results are doubtful; see the notes after them.", "values": {"sites": {"Sc1": {"Vzz_1e21_V_per_m2": -0.65, "asymmetry": 0.0, "isotope": "45Sc", "quadrupole_coupling_size_MHz": 3.46, "highest_NQR_line_MHz": 0.741}, "Sc2": {"Vzz_1e21_V_per_m2": 1.17, "asymmetry": 0.0, "isotope": "45Sc", "quadrupole_coupling_size_MHz": 6.21, "highest_NQR_line_MHz": 1.33}, "Au1": {"Vzz_1e21_V_per_m2": 35.6, "asymmetry": 0.0, "Vzz_axis": "along c", "isotope": "197Au", "quadrupole_coupling_size_MHz": 471, "highest_NQR_line_MHz": 236}, "Au2": {"Vzz_1e21_V_per_m2": 8.24, "asymmetry": 0.0, "Vzz_axis": "along c (along its bonds to Ga and Zn)", "isotope": "197Au", "quadrupole_coupling_size_MHz": 109, "highest_NQR_line_MHz": 54.5}, "Zn": {"Vzz_1e21_V_per_m2": 1.03, "asymmetry": 0.0, "isotope": "67Zn", "quadrupole_coupling_size_MHz": 3.02, "highest_NQR_line_MHz": 0.907}, "Ga": {"Vzz_1e21_V_per_m2": 9.69, "asymmetry": 0.0, "isotope": "69Ga", "quadrupole_coupling_size_MHz": 40.1, "highest_NQR_line_MHz": 20.0}}}, "structure": {"cell": {"a": 4.42, "c": 12.153}, "sites": [["Sc", "1a", 0, 0, 0], ["Sc", "2c", 0, 0, 0.2721], ["Au", "2d", "1/3", "2/3", 0.1235], ["Au", "2d", "1/3", "2/3", 0.6326], ["Zn", "2d", "1/3", "2/3", 0.4235], ["Ga", "2d", "1/3", "2/3", 0.8633]], "relaxed_in": "r²SCAN", "starting_structure": "a calculated one from the Alexandria database"}, "ground_state": {"method": "r²SCAN", "program": "dft", "energy_above_hull_meV_per_atom": 59, "magnetic_order": "none"}, "notes_on_the_results": {"notes": ["At Au2, a coarser mesh of k-points changes the gradient by 7%.", "By Löwdin's projections in the DFT code, Au1's d orbitals hold 9.56 electrons, and dxy + dx²−y² − (dxz + dyz)/2 − dz² is −0.09, with z along the axis of Vzz; Au2's d orbitals hold 9.67 electrons, and dxy + dx²−y² − (dxz + dyz)/2 − dz² is 0.00, with z along the axis of Vzz. These counts move charge from anions to cations, so they compare only between sites with like neighbours, and to about 0.03 electron. A positive imbalance makes Vzz more positive, but uneven p orbitals, which aren't counted, often outweigh it.", "The gradient at Au1 and Au2 is less sure than the known error says. Those of linear gold(I) were 11 to 38% too small, and those of square-planar gold(III) up to 1.9 mm/s off, most of all where the measured one is near zero.", "At Sc1, Sc2, Zn and Ga, a coarser mesh of k-points may change the gradient by up to a quarter, or by 0.04 × 10²¹ V/m² where it is small."]}, "run_times": {"this_property": ["r²SCAN single point with electric field gradients (11 atoms, 1,125 k-points): 57 s on 4 vCPUs (Intel Xeon).", "r²SCAN single point with electric field gradients on a coarser k-mesh as a check (11 atoms, 484 k-points): 82 s on 4 vCPUs (Intel Xeon).", "r²SCAN single point (11 atoms, 484 k-points): 52 s on 4 vCPUs (Intel Xeon).", "Together these used 13 vCPU-minutes."]}}